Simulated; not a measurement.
{"material": "amorphous SiO₂/largely crystalline HfO₂ with an oxide layer of 50% La and 50% Na", "family": "dipole layers between amorphous silica and largely crystalline hafnia", "design": {"dopant": "Na", "codopant": "La", "share": 50}, "added_cations_1e14_per_cm2": {"La": 3.63, "Na": 3.63}, "method": "Learned potentials made this structure. NEP89 quenched the two films, and PET-MAD relaxed them, and then, with every mass set to 25 u, melted the middle of the stack at 5000 K, held it at 3200 K for 4.5 ps, cooled it to 1400 K in 9 ps and then to 100 K, and relaxed it. r²SCAN at 500 eV (PAW, Γ point, dipole correction) then relaxed it for up to 12 steps, towards 0.12 eV/Å. Atoms tagged 0 stayed where the potentials put them, and those tagged 2 moved as one body. The undoped stacks' and crystalline oxides' values were calculated beforehand in the DFT code, with the same PAW files. A threshold shift is the vacuum step of a blank, which is the same stack with a layer of HfO₂, less this stack's.", "check_against_measurements": "This method missed its check: for six elements, differences between mean shifts were 0.32 V off, where 0.25 was allowed and predicting no change gives 0.44. That supports a large change's direction, and not its size. The other quantities are unchecked. No measured shift was compared for Na.", "limits": "There is no silicon channel, gate metal or fixed charge, and the layer was put at the interface by hand. The potentials have no explicit long-range electrostatics. PET-MAD's energies favour large dipoles more than r²SCAN's do, so it probably exaggerates differences between layers. The slab's free faces can set its gap. The melt's height is fixed by an assumed volume for each oxide, which the added thickness mostly repeats.", "note": "This is one small glass. Its step scatters from glass to glass by 0.6 to 1.2 V, depending on the layer, so only the mean of many is a prediction. A state's shares are as the DFT code divides it among the atoms, and another division would give other shares.", "zero_of_the_shifts": "The blank only adds HfO₂ to HfO₂, which should shift nothing, yet its vacuum step lies 0.26 ± 0.05 V from that of the stack with no layer, for an unknown cause. So the zero of these shifts is unsure by about that much, and those from the blank were mostly more negative than the measured ones.", "threshold_shift_of_all_cells_V": {"mean": -1.167, "standard_error": 0.083, "cells": 125, "mean_from_the_stack_with_no_layer": -0.897}, "r2SCAN": {"vacuum_step_hafnia_less_silica_eV": -1.706, "slab_gap_eV": 3.291, "highest_filled_state_shares": {"Si": 0.05, "O": 0.93, "Hf": 0.0, "Na": 0.02, "La": 0.01}, "lowest_empty_state_shares": {"Si": 0.0, "O": 0.39, "Hf": 0.61, "Na": 0.0, "La": 0.0}, "threshold_shift_V": -0.599, "largest_force_left_eV_per_angstrom": 0.076, "dopants": {"La": {"effective_coordination_number": 5.3, "oxygen_bond_angstrom": 2.405, "share_of_its_oxygens_on_Si": 0.73, "share_of_its_oxygens_on_Hf": 0.27}, "Na": {"effective_coordination_number": 4.3, "oxygen_bond_angstrom": 2.362, "share_of_its_oxygens_on_Si": 0.94, "share_of_its_oxygens_on_Hf": 0.06}}, "Si_O_Si_bridges": 41, "oxygens_on_one_Si": 14, "O_O_bonds": 0}, "structure_from_the_learned_potentials": {"cell_angstrom": [10.5, 10.5, 29.0], "elements": "Si O Si Si Si O O Si O O Si O O O O O Si O Si O O O O Si O Si Si O O O O Si O O O Si Si Si O O O Si Si Si Si O Si O O O O O O Si O O Si O O O O O O O O O Si O O Si O O Hf Hf O O O O Hf O Hf O O O O O O O Hf O O O O Hf Hf O O O Hf Hf O O Hf Hf O O O Hf O O O O O O O Hf Hf O Hf O O O O O O O O Hf O Hf O Hf Hf O O Hf O Hf O Hf O Hf Hf O O Na La Na La O La O O O O Na La O Na O", "tags": "0001010000011000011101010110001101000011101101101010110000110100111010112122212111221112112122221221222122112211222122111122111212112112212211111111111111111111", "positions_angstrom": [[4.517, 4.554, 6.333], [3.075, 4.313, 7.026], [4.161, 9.939, 6.35], [5.554, 5.006, 13.623], [8.043, 7.101, 6.416], [5.032, 10.209, 12.614], [4.951, 3.144, 5.677], [3.866, 0.668, 8.831], [1.1, 3.578, 8.693], [8.564, 9.489, 8.782], [5.426, 1.963, 6.694], [6.856, 9.469, 10.794], [2.8, 9.444, 11.5], [9.339, 2.092, 8.421], [1.422, 2.11, 6.586], [8.844, 5.83, 5.819], [1.598, 0.598, 7.167], [4.209, 0.825, 10.389], [3.673, 0.25, 11.876], [9.205, 8.189, 10.968], [9.036, 8.365, 6.478], [3.955, 4.278, 10.056], [6.899, 2.22, 7.259], [10.036, 7.337, 12.111], [2.257, 0.732, 8.645], [4.434, 5.622, 10.675], [8.457, 9.55, 10.495], [7.51, 6.721, 7.913], [4.508, 1.939, 8.047], [8.569, 0.456, 6.524], [9.487, 7.572, 13.578], [8.324, 0.588, 13.19], [5.689, 4.797, 7.44], [9.45, 0.374, 17.473], [2.621, 10.382, 6.131], [6.006, 6.187, 8.212], [9.541, 4.578, 6.535], [8.461, 1.982, 7.04], [3.464, 6.911, 10.928], [5.764, 6.181, 9.791], [8.92, 0.252, 11.62], [9.264, 9.726, 7.314], [9.199, 10.165, 15.984], [2.676, 7.882, 11.956], [1.624, 3.633, 7.14], [7.454, 1.91, 13.428], [6.293, 9.204, 12.326], [5.227, 0.574, 5.879], [5.204, 5.279, 12.07], [0.638, 4.596, 6.276], [10.206, 3.609, 13.31], [5.017, 7.252, 7.491], [10.344, 9.029, 16.101], [3.512, 6.923, 14.823], [9.304, 4.631, 8.168], [4.519, 5.859, 5.342], [5.155, 7.275, 5.865], [0.322, 10.137, 7.359], [4.976, 6.153, 14.665], [3.08, 1.499, 12.652], [6.736, 7.377, 5.481], [1.102, 7.589, 11.913], [4.384, 8.617, 5.444], [4.37, 9.854, 7.99], [7.149, 5.117, 13.74], [9.935, 3.484, 10.641], [0.056, 4.355, 11.928], [8.979, 3.137, 6.018], [3.244, 7.78, 13.463], [10.008, 3.449, 9.053], [7.377, 9.771, 13.433], [1.644, 4.447, 12.0], [3.674, 2.763, 22.138], [1.729, 6.375, 19.475], [8.917, 1.352, 21.652], [3.676, 1.39, 23.612], [1.927, 3.88, 21.835], [3.673, 7.323, 19.674], [0.175, 2.766, 22.133], [7.163, 2.463, 19.99], [5.344, 0.852, 19.586], [8.681, 5.891, 15.99], [5.422, 1.352, 21.652], [3.672, 6.65, 23.583], [8.911, 2.936, 18.098], [7.415, 5.318, 19.225], [7.303, 0.001, 19.408], [1.929, 9.137, 21.824], [5.588, 6.362, 19.48], [5.074, 4.667, 18.54], [7.174, 4.211, 23.656], [0.202, 7.764, 20.002], [3.671, 4.208, 23.658], [0.178, 8.02, 22.104], [5.422, 5.358, 23.222], [8.923, 3.878, 21.841], [8.897, 8.066, 18.165], [3.68, 9.446, 23.642], [8.927, 0.096, 23.23], [0.273, 9.087, 18.115], [5.422, 3.878, 21.846], [0.176, 4.211, 23.651], [7.177, 8.017, 22.108], [3.628, 3.252, 17.999], [0.174, 6.65, 23.576], [5.42, 6.605, 21.63], [3.696, 10.221, 19.902], [8.914, 6.631, 19.537], [5.432, 9.135, 21.827], [1.927, 6.61, 21.626], [9.307, 0.502, 14.572], [2.371, 5.807, 14.971], [7.172, 1.392, 23.613], [0.179, 9.448, 23.642], [0.176, 1.392, 23.603], [9.017, 1.315, 19.439], [3.678, 8.018, 22.105], [7.172, 6.651, 23.584], [6.91, 3.564, 18.236], [1.676, 7.534, 17.897], [10.399, 5.349, 19.117], [3.692, 2.336, 19.96], [8.918, 6.607, 21.626], [7.181, 9.447, 23.647], [3.612, 2.846, 16.09], [2.269, 4.696, 18.548], [0.13, 10.453, 19.675], [1.926, 5.358, 23.214], [7.664, 9.551, 16.202], [7.172, 2.764, 22.139], [0.151, 2.515, 20.01], [7.036, 9.008, 18.091], [8.924, 5.358, 23.216], [5.669, 7.499, 17.868], [5.22, 10.001, 17.868], [5.429, 0.096, 23.231], [1.93, 1.354, 21.65], [0.411, 3.614, 18.095], [8.927, 9.135, 21.825], [1.93, 0.096, 23.228], [2.102, 10.016, 17.953], [2.01, 0.862, 19.603], [3.639, 8.665, 17.91], [4.876, 3.562, 13.871], [5.406, 2.102, 18.023], [5.194, 2.863, 11.513], [2.115, 3.601, 14.248], [0.326, 6.839, 15.481], [8.757, 3.842, 15.075], [9.74, 5.77, 11.703], [5.492, 1.819, 15.187], [3.664, 7.987, 16.053], [6.802, 3.293, 16.269], [6.235, 7.68, 12.679], [0.478, 3.758, 16.166], [7.388, 6.15, 11.423], [7.502, 7.317, 14.776], [1.86, 2.161, 18.087], [2.364, 2.923, 10.542], [7.104, 7.78, 20.001]]}, "structure_after_r2SCAN": {"cell_angstrom": [10.5, 10.5, 29.0], "elements": "Si O Si Si Si O O Si O O Si O O O O O Si O Si O O O O Si O Si Si O O O O Si O O O Si Si Si O O O Si Si Si Si O Si O O O O O O Si O O Si O O O O O O O O O Si O O Si O O Hf Hf O O O O Hf O Hf O O O O O O O Hf O O O O Hf Hf O O O Hf Hf O O Hf Hf O O O Hf O O O O O O O Hf Hf O Hf O O O O O O O O Hf O Hf O Hf Hf O O Hf O Hf O Hf O Hf Hf O O Na La Na La O La O O O O Na La O Na O", "tags": "0001010000011000011101010110001101000011101101101010110000110100111010112122212111221112112122221221222122112211222122111122111212112112212211111111111111111111", "positions_angstrom": [[4.517, 4.554, 6.333], [3.075, 4.313, 7.026], [4.161, 9.939, 6.35], [5.498, 4.687, 13.431], [8.043, 7.101, 6.416], [5.022, 10.059, 12.573], [4.951, 3.144, 5.677], [3.866, 0.668, 8.831], [1.1, 3.578, 8.693], [8.564, 9.489, 8.782], [5.426, 1.963, 6.694], [6.821, 9.356, 10.728], [2.868, 9.246, 11.354], [9.339, 2.092, 8.421], [1.422, 2.11, 6.586], [8.844, 5.83, 5.819], [1.598, 0.598, 7.167], [4.181, 0.789, 10.403], [3.647, 0.069, 11.833], [9.113, 7.983, 10.832], [9.036, 8.365, 6.478], [3.966, 4.114, 9.859], [6.899, 2.22, 7.259], [9.996, 7.188, 11.967], [2.257, 0.732, 8.645], [4.357, 5.462, 10.534], [8.428, 9.395, 10.433], [7.51, 6.721, 7.913], [4.508, 1.939, 8.047], [8.569, 0.456, 6.524], [9.404, 7.353, 13.424], [8.353, 0.302, 13.094], [5.689, 4.797, 7.44], [9.46, -0.137, 17.27], [2.621, 10.382, 6.131], [6.006, 6.187, 8.212], [9.541, 4.578, 6.535], [8.461, 1.982, 7.04], [3.325, 6.713, 10.699], [5.728, 6.105, 9.774], [8.974, 0.021, 11.559], [9.264, 9.726, 7.314], [9.204, 9.689, 15.784], [2.638, 7.687, 11.788], [1.624, 3.633, 7.14], [7.517, 1.647, 13.305], [6.254, 9.007, 12.234], [5.227, 0.574, 5.879], [5.042, 5.114, 11.955], [0.638, 4.596, 6.276], [10.24, 3.488, 13.201], [5.017, 7.252, 7.491], [10.337, 8.543, 15.86], [3.485, 6.592, 14.618], [9.304, 4.631, 8.168], [4.519, 5.859, 5.342], [5.155, 7.275, 5.865], [0.322, 10.137, 7.359], [4.946, 5.795, 14.522], [2.983, 1.206, 12.707], [6.736, 7.377, 5.481], [1.043, 7.545, 11.79], [4.384, 8.617, 5.444], [4.37, 9.854, 7.99], [7.102, 4.78, 13.473], [9.899, 3.329, 10.622], [0.092, 4.23, 11.829], [8.979, 3.137, 6.018], [3.241, 7.467, 13.262], [10.008, 3.449, 9.053], [7.34, 9.545, 13.338], [1.68, 4.275, 11.845], [3.64, 2.058, 21.845], [1.706, 5.761, 19.178], [8.883, 0.648, 21.36], [3.642, 0.686, 23.32], [1.893, 3.176, 21.543], [3.645, 6.722, 19.443], [0.141, 2.062, 21.841], [7.098, 1.812, 19.708], [5.323, 0.244, 19.277], [8.636, 5.48, 15.777], [5.388, 0.648, 21.359], [3.638, 5.946, 23.29], [8.866, 2.367, 17.856], [7.378, 4.713, 18.905], [7.292, -0.625, 19.163], [1.895, 8.433, 21.531], [5.553, 5.754, 19.17], [5.027, 4.054, 18.294], [7.14, 3.507, 23.364], [0.165, 7.117, 19.722], [3.637, 3.504, 23.366], [0.144, 7.316, 21.812], [5.388, 4.654, 22.929], [8.889, 3.173, 21.549], [8.877, 7.478, 17.892], [3.646, 8.742, 23.35], [8.893, -0.608, 22.937], [0.248, 8.483, 17.863], [5.388, 3.174, 21.553], [0.142, 3.507, 23.358], [7.143, 7.313, 21.816], [3.597, 2.658, 17.728], [0.14, 5.946, 23.283], [5.386, 5.901, 21.337], [3.651, 9.594, 19.572], [8.884, 6.005, 19.226], [5.398, 8.431, 21.534], [1.893, 5.906, 21.333], [9.329, 0.142, 14.451], [2.343, 5.484, 14.771], [7.138, 0.688, 23.321], [0.145, 8.744, 23.35], [0.142, 0.687, 23.31], [8.98, 0.7, 19.164], [3.644, 7.314, 21.813], [7.138, 5.947, 23.292], [6.858, 2.955, 17.966], [1.674, 6.96, 17.637], [10.376, 4.742, 18.814], [3.656, 1.698, 19.679], [8.884, 5.903, 21.334], [7.147, 8.743, 23.355], [3.581, 2.371, 15.807], [2.24, 4.089, 18.274], [0.092, 9.812, 19.432], [1.892, 4.654, 22.922], [7.674, 9.074, 16.001], [7.138, 2.06, 21.846], [0.153, 1.853, 19.725], [7.02, 8.408, 17.847], [8.89, 4.654, 22.924], [5.64, 6.907, 17.583], [5.233, 9.409, 17.633], [5.395, -0.608, 22.938], [1.896, 0.65, 21.358], [0.38, 3.004, 17.827], [8.893, 8.431, 21.532], [1.896, -0.608, 22.935], [2.038, 9.453, 17.672], [1.947, 0.266, 19.298], [3.6, 8.15, 17.733], [4.854, 3.22, 13.585], [5.355, 1.493, 17.714], [5.31, 2.748, 11.182], [2.102, 3.252, 14.067], [0.274, 6.383, 15.211], [8.702, 3.427, 14.882], [9.785, 5.624, 11.533], [5.412, 1.371, 14.791], [3.644, 7.667, 15.822], [6.738, 2.802, 16.014], [6.145, 7.479, 12.536], [0.436, 3.241, 15.927], [7.373, 5.96, 11.327], [7.442, 6.922, 14.608], [1.84, 1.563, 17.776], [2.371, 2.76, 10.416], [7.08, 7.145, 19.716]]}, "run_times": ["melt and quench of 2 cells with the learned potential PET-MAD, 64 runs (160 atoms): 2,275 to 6,032 s each on 4 vCPUs (AMD EPYC, Intel Xeon).", "r²SCAN relaxation, 125 runs (160 atoms): 146 to 963 s each on 16 vCPUs (AMD EPYC, Intel Xeon).", "HSE06 single point, 4 runs (160 atoms): 442 to 851 s each on 16 vCPUs (AMD EPYC, Intel Xeon)."]}